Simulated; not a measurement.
{"formula": "HgRh2Se4", "space_group": "Fd-3m", "property": "self-trapping of a carrier as a small polaron", "of": {"carrier": "hole"}, "method": {"name": "r²SCAN supercell at one k-point, searched from several distortions in PBEsol, with the carrier's self-interaction avoided by taking its energy from an orbital of the distorted, neutral cell and its forces from a run with a twentieth of it", "program": "VASP 6.6.1, with our DFT code for the permittivities", "known_error": "In 34 cases in oxides and halides, of which only three were free holes, it agreed with measurement on whether a carrier traps itself."}, "notes": ["A starting distortion around a single atom was calculated for Se and Rh, and for no other element.", "The values leave out spin–orbit coupling."], "caution": "The crystal's structure or ground state is in some doubt; see the notes after the results.", "values": {"trapping_energy_eV": 0.0}, "structure": {"origin_choice": 2, "cell": {"a": 10.717}, "sites": [["Hg", "8a", 0.125, 0.125, 0.125], ["Rh", "16d", 0.5, 0.5, 0.5], ["Se", "32e", 0.268, 0.268, 0.268]], "relaxed_in": "r²SCAN", "starting_structure": "a calculated one, made by putting other elements into a structure from the Materials Project or the Crystallography Open Database and relaxing it with the learned potential PET-OMat"}, "ground_state": {"method": "r²SCAN", "program": "our DFT code", "energy_above_hull_meV_per_atom": 2, "magnetic_order": "none"}, "notes_on_the_results": {"notes": ["The supercell has 56 atoms, and its images lie 10.7 Å apart. In that cell, at one mean-value k-point, away from Γ, VASP relaxed four starting distortions with PBEsol, in which none bound the hole, and then the likeliest of them with r²SCAN. In r²SCAN, at that k-point, the undistorted cell's highest filled orbital is 73% on Se, 18% on Rh and 9% on Hg, counting only what lies within spheres about the atoms.", "No self-trapped hole was found. From the likeliest starting structure it spread too far to count as localised in both functionals, even when the forces that it exerts on the atoms were artificially increased. So the trapping energy is given as 0. A large polaron, wider than the cell, isn't ruled out.", "The remaining notes are on the crystal's structure and ground state.", "In r²SCAN, a gap as narrow as this crystal's is often half the real one, or less."]}, "run_times": {"this_property": ["Our DFT code, r²SCAN single point (14 atoms, 3×3×3 k-mesh): 9 s on 4 vCPUs (Intel Xeon).", "Our DFT code, r²SCAN DFPT permittivity and Born charges with their ground state (14 atoms, 3×3×3 k-mesh): 8.6 min on 4 vCPUs (Intel Xeon).", "Our DFT code, r²SCAN DFPT Γ-point phonons with their ground state (14 atoms, 3×3×3 k-mesh): 14 min on 16 vCPUs (Intel Xeon)."]}}